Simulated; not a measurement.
{"formula": "MgCoSi2O6", "space_group": "C2/c", "property": "refractive index and optical absorption", "method": {"name": "r²SCAN+U by independent particles, moved to HSE06's gap, without excitons, local fields, phonons or spin–orbit coupling", "program": "dft", "known_error": "We have no test on magnets, and in our tests on 54 other crystals with direct gaps over 1.2 eV, it missed the refractive index measured below the gap by 3% on average."}, "notes": ["In a magnet one shift for all transitions is crude, and those within an ion's own shell, which colour many such crystals, are missing.", "The onsets share the error of HSE06's gap. In our tests on 44 magnetic insulators of 3d metals, HSE06 missed the measured gap, mostly an edge of absorption, by 0.7 eV on average, and was usually too wide.", "The remaining notes are on the crystal's structure and ground state.", "In our tests on oxides, the gap in r²SCAN with a U missed measured ones by 0.5 eV on average, and was about as often too wide as too narrow.", "r²SCAN+U can choose the wrong magnetic order, or give one to a crystal that really has none."], "caution": "Some of these results are doubtful; see the notes after them.", "structure": {"cell": {"a": 9.428, "b": 8.888, "c": 4.994, "beta": 102.04}, "sites": [["Mg", "4e", 0, 0.2693, 0.25], ["Co", "4e", 0, 0.9043, 0.25], ["Si", "8f", 0.2005, 0.4102, 0.7859], ["O", "8f", 0.1238, 0.0942, 0.1455], ["O", "8f", 0.1199, 0.2685, 0.6301], ["O", "8f", 0.1475, 0.4416, 1.0809]], "relaxed_in": "r²SCAN+U (U = 2.3 eV on Co)", "starting_structure": "a calculated one from the Materials Project"}, "values": {"refractive_index_at_long_wavelengths": 1.71, "electronic_permittivity": 2.91, "refractive_index_at_589_nm": 1.72, "refractive_index_at_589_nm_by_polarisation": {"at 24° from a": 1.71, "at 36° from c": 1.73, "along b": 1.73}, "birefringence_at_long_wavelengths": 0.019, "birefringence_at_589_nm": 0.02, "abbe_number": 64, "onset_of_direct_absorption_at_1_per_μm_eV": 4.63, "onset_above_band_gap_eV": 0.01, "onset_of_direct_absorption_at_10_per_μm_eV": 7.31, "direct_absorption_at_589_nm_per_μm": 0, "efficiency_of_an_ideal_solar_cell_0.5_μm_thick_by_direct_absorption_percent": 0.0}, "ground_state": {"method": "r²SCAN+U", "program": "dft", "energy_above_hull_meV_per_atom": 20, "magnetic_order": "antiferromagnetic"}, "notes_on_the_results": {"notes": ["Those differ slightly, which adds to the error of any difference between the runs, and can by itself fail a check.", "Every transition is moved up by 1.08 eV, which makes the least direct gap 4.62 eV, as in HSE06. That is also its band gap. The spectrum's run in the DFT code moved the transitions up by 0.85 eV, and our own script moved them from there to HSE06's direct gap, keeping their dipoles and finding the change in ε₁ by the Kramers–Kronig relation.", "The transition across r²SCAN+U's least direct gap is weak: its Kane energy 2|p|²/m is 0.02 eV, as a mean over polarisations. No transition at that point up to 3.0 eV higher has a mean Kane energy of 1 eV.", "Some polarisation reaches 1 per μm at 4.62 eV, and each has done so by 5.35 eV. But they don't all reach it at once until 6.09 eV.", "The mean indices, the absorption, its onsets and the efficiency are from n and k averaged over the three principal polarisations, whose permittivities are the eigenvalues of the complex tensor. The electronic permittivity is the mean of those eigenvalues in the static limit, and so needn't be the mean index squared.", "The remaining notes are on the crystal's structure and ground state.", "The crystal's relaxation moved far from the starting structure.", "The crystal lies 20 meV per atom above another structure of this formula, one from the Materials Project in space group Pbca."]}, "run_times": {"this_property": ["HSE06 single point with band energies (40 atoms, 16 k-points, bands at 4 k-points, spin-polarised): 49 s on 16 vCPUs (AMD EPYC).", "PBEsol+U single point (40 atoms, 6 k-points, spin-polarised): 38 s on 4 vCPUs (Intel Xeon).", "PBEsol+U single point (40 atoms, 6 k-points, spin-polarised): 9 s on 16 vCPUs (Intel Xeon).", "PBEsol+U search for the lowest filling of the orbitals (40 atoms, 6 k-points, spin-polarised, light settings): 5.2 min on 4 vCPUs (Intel Xeon).", "HSE06 single point with band energies, 2 runs (40 atoms, 16 k-points, bands at 4 k-points, spin-polarised): 11 to 32 min each on 16 vCPUs (Intel Xeon).", "r²SCAN+U single point with independent-particle optics (40 atoms, 96 k-points, 261 bands, k·p interpolation between the k-points, spin-polarised): 2.1 min on 16 vCPUs (AMD EPYC).", "r²SCAN+U single point with independent-particle optics (40 atoms, 96 k-points, 1 k-point for the optics, 82 empty bands, spin-polarised): 72 s on 16 vCPUs (AMD EPYC).", "Together these used 13 vCPU-hours.", "Of these, the runs added for a hybrid functional (methods run: HSE06, PBEsol+U) used 12 vCPU-hours.", "Of these, the runs added for an absorption spectrum (methods run: r²SCAN+U) used 53 vCPU-minutes.", "A calculation may also rest on runs that weren't added for it."]}}